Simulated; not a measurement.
{"formula": "V6BC3", "space_group": "P2_1/m", "property": "optical response and colour of a metal", "method": {"name": "r²SCAN", "program": "dft", "known_error": "In our tests on 21 metals, its reflectance near 633 nm missed the measured one by 4 percentage points in the median, but by 19 to 28 in copper, TiN and AuAl₂, and in an earlier test by 38 in VN."}, "notes": ["The spectrum is that of independent particles, without local fields or spin–orbit coupling. The free electrons' damping isn't calculated, but taken as 0.1 eV. The transitions between bands are smeared by 0.1 eV, and their lifetimes, which would smooth peaks and dips, are left out.", "A reflectance is a flat surface's at normal incidence, and the colour is that of its mirror reflection in daylight. They and ε are means over polarisations. The film is free-standing and has that mean ε, and the sunlight is AM1.5G. The sphere is far smaller than the wavelength, and a value for a range is a mean over photon energy.", "The lowest plasmon is taken as the first energy at which ε₁ rises through zero with an ε₂ under 2, or under 5 if that zero is sharp. The strongest peak of energy loss can lie far higher. Over 8 eV ε₁ often grazes zero, so the plasmon can be many eV wide, and another zero could have counted. Its energy hasn't been tested against measurement."], "structure": {"cell": {"a": 8.405, "b": 2.968, "c": 8.56, "beta": 110.43}, "sites": [["V", "2e", 0.025, 0.25, 0.3874], ["V", "2e", 0.1111, 0.25, 0.9455], ["V", "2e", 0.3887, 0.25, 0.5419], ["V", "2e", 0.5752, 0.25, 0.9065], ["V", "2e", 0.705, 0.25, 0.2459], ["V", "2e", 0.7699, 0.25, 0.7332], ["B", "2e", 0.4451, 0.25, 0.2966], ["C", "2e", 0.0564, 0.25, 0.1581], ["C", "2e", 0.3408, 0.25, 0.9195], ["C", "2e", 0.8151, 0.25, 0.5013]], "relaxed_in": "r²SCAN", "starting_structure": "a calculated one from the Alexandria database"}, "values": {"unscreened_plasma_energy_of_free_electrons_eV": 2.42, "least_unscreened_plasma_energy_over_polarisations_eV": 2.29, "polarisation_of_plasmon_and_onset": "none, as they are those of the mean ε", "lowest_plasmon_eV": 12.02, "interband_onset_eV": null, "reflectance_percent": {"450 nm": 51, "550 nm": 55, "633 nm": 57, "650 nm": 57}, "permittivity_at_633_nm": {"ε1": 1.8, "ε2": 26}, "interband_ε2": {"0.5 eV": 63, "0.75 eV": 50, "1 eV": 41, "1.25 eV": 36, "1.5 eV": 32, "2 eV": 25, "3 eV": 17, "5 eV": 12}, "colour_CIELAB": {"L*": 79, "a*": 0, "b*": 3, "C*": 3}, "sunlight_absorbed_by_an_opaque_piece_percent": 42, "daylight_through_a_10_nm_film_percent": 19, "width_of_hyperbolic_range_eV": 0.0, "absorption_of_a_small_sphere_in_water_um2_per_um3": {"400 to 700 nm": 12, "700 to 1350 nm": 4.0}, "mean_interband_ε2_from_800_to_2500_nm": 43}, "ground_state": {"method": "r²SCAN", "program": "dft", "energy_above_hull_meV_per_atom": 58, "magnetic_order": "none"}, "notes_on_the_results": {"notes": ["The free electrons' plasma energy is 2.42 eV (2.5 at 5° from a, 2.5 along b and 2.3 nearly perpendicular to the ab plane). The mean ε₁ first rises through zero at 0.54 eV, but with an ε₂ of 64 that is too damped to count as a plasmon. The lowest zero that is sharp, or has little loss, is the plasmon at 12.02 eV.", "The mean ε₂ of the transitions between bands is already over 1 at 0.3 eV, the lowest energy that is looked at, so no onset is given. A clear window, in which it stays under 1 just above the plasmon, is looked for only where the plasmon lies under 5 eV.", "At 633 nm, by axis, ε is −0.48 + 26i at 28° from c, 2.8 + 28i at 49° from a and 3.1 + 23i along b. Depending on the polarisation, the reflectance runs from 54 to 58%, a contrast of 4 points.", "The absorption of a small sphere of it in water has no strong, clear peak between 0.5 and 5 eV, but rises to 40 μm² per μm³ by 5 eV. The sphere's plasmon needs ε₁ near −3.5 and a small ε₂.", "From 1.88 eV to 3.44 eV, ε₁ is negative for one polarisation and positive for another, and that is the widest of several such stretches. But to count as hyperbolic it has to be larger in size than ε₂ in both, and no such range is 0.05 eV wide. Within that stretch it comes nearest at 3.03 eV, where ε is −2.2 + 17i at 7° from c and 2.4 + 18i along b."]}, "run_times": {"this_property": ["r²SCAN single point with independent-particle optics (20 atoms, 320 k-points, 222 bands, k·p interpolation between the k-points): 88 s on 16 vCPUs (Intel Xeon)."]}}